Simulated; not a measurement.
{"formula": "GaSe2", "space_group": "P-1", "property": "electric field gradients and quadrupole couplings", "method": {"name": "r²SCAN+rVV10", "program": "dft", "known_error": "In our tests on 74 crystals, 83 quadrupole couplings of various elements lay typically 10% from the measured ones, and within 25% four times in five, though small ones can be far off."}, "notes": ["The gradients are for atoms at rest. Vzz is the tensor's principal value of largest size. A coupling is the size of eQVzz/h, for the isotope's tabulated quadrupole moment Q (Stone, IAEA, INDC(NDS)-0833, 2021). A site's number counts its element's sites in the structure's order."], "caution": "Some of these results are doubtful; see the notes after them.", "values": {"sites": {"Ga": {"Vzz_1e21_V_per_m2": -5.53, "asymmetry": 0.51, "Vzz_axis": "towards a neighbouring Se", "isotope": "69Ga", "quadrupole_coupling_size_MHz": 22.9, "highest_NQR_line_MHz": 11.9}, "Se1": {"Vzz_1e21_V_per_m2": -54.3, "asymmetry": 0.84}, "Se2": {"Vzz_1e21_V_per_m2": -10.1, "asymmetry": 0.65}}}, "structure": {"cell": {"a": 3.874, "b": 5.963, "c": 7.444, "alpha": 112.6, "beta": 100.64, "gamma": 91.3}, "sites": [["Ga", "2i", 0.1842, 0.3622, 0.3104], ["Se", "2i", 0.0975, 0.3033, 0.9743], ["Se", "2i", 0.2774, 0.7881, 0.5628]], "relaxed_in": "r²SCAN+rVV10", "starting_structure": "a calculated one from the Alexandria database"}, "ground_state": {"method": "r²SCAN+rVV10", "program": "dft", "energy_above_hull_meV_per_atom": 98, "magnetic_order": "none"}, "notes_on_the_results": {"notes": ["By Löwdin's projections, Ga's p orbital along the axis of Vzz holds 0.59 electrons, and the two across it 0.55 each on average. These counts move charge from anions to cations, so they compare only between sites with like neighbours, and to about 0.03 electron. In our tests an imbalance of under 0.2 electron followed the gradient poorly.", "Where the asymmetry is near 1, Vzz's sign and axis say little.", "The remaining notes are on the crystal's structure and ground state.", "At its size, the gap in r²SCAN+rVV10 is typically 20 to 40% too narrow, by our tests, and can be under half the real one."]}, "run_times": {"this_property": ["r²SCAN+rVV10 single point with electric field gradients (6 atoms, 288 k-points): 9 s on 16 vCPUs (AMD EPYC).", "r²SCAN+rVV10 single point (6 atoms, 288 k-points): 12 s on 16 vCPUs (AMD EPYC).", "Together these used 5.6 vCPU-minutes."]}}